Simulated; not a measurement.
{"material": "amorphous Si₆₇P₂₈K₅ oxide", "family": "silicate glasses and oxynitrides", "design": {"base": "Si", "second": "P", "second_percent": 28, "third": "K", "third_percent": 5, "fourth": null, "fourth_percent": 0, "nitrogen": 0}, "nominal_atomic_percent": {"K": 1.63, "O": 67.37, "P": 9.14, "Si": 21.86}, "method": "The learned potential PET-MAD-S 1.6 cooled 6 melts of about 100 atoms (starting temperature 4100 to 4500 K) at 90 to 99 K/ps, with its pressure corrected to DFT's, to 45% of their starting temperature, and then to 300 K in a few ps. r²SCAN+rVV10 then relaxed each glass's atoms and volume at 0 K. Springs kept the hot anions from pairing. So fast a quench leaves more disorder than a real glass has, and the composition may really crystallise or unmix. VASP then calculated the cells in r²SCAN+rVV10 at one k-point, without spin. A cell counts as relaxed if no force is over 0.15 eV/Å. A learned potential proposes how the ions follow a strain or a field, and directions in which it slides are pinned. That can leave one cell's modulus a fifth too high. The moduli are Voigt's averages, an upper bound. Neighbours are counted within 1.32 times the cation's usual distance to its three nearest anions, and their means are over the cations. The mean bond length averages each kind of bond's median. The formation energy is from the elements' crystals and molecules, whose runs had their own cutoff and k-meshes, with no correction. The electrons' responses are plain r²SCAN's. The spectrum is of independent electrons on a finer mesh, with the empty bands raised by HSE06's shift. Tauc's line is fitted where α is 30,000 to 200,000 per cm, and no gap is given where it ends well below the cells' lowest transitions. The index is at 633 nm, from ε∞ in a finite field, with that spectrum's dispersion.", "check_against_measurements": {"summary": "Against measurements on dense films and bulk glasses of oxides and oxynitrides, this method's mean error, and its root-mean-square error in a change, were: density 1% low and 5% (45 cases); Young's modulus 18% low and 21% (29 cases); index 1% high and 3% (34 cases); dielectric constant κ 3% low and 37% (76 cases); Tauc gap 13% low and 23% (31 cases, and 1 with no value). Over amorphous materials of all sorts, they were 1% high and 2% for 50 bond lengths, and 1% high and 13% for 53 coordination numbers. No formation energy or thermal conductivity was compared.", "properties": {"density": {"bar": "met", "least_change_taken_as_resolved": "12%"}, "Young's modulus": {"bar": "missed, with an error in a change of 21% (23% among films), against a bar of 11% and 64% for predicting no change", "least_change_taken_as_resolved": "26%"}, "refractive index": {"bar": "missed, with an error in a change of 4.1% among films, against a bar of 3.5% and 19% for predicting no change", "least_change_taken_as_resolved": "7%"}, "dielectric constant κ": {"bar": "missed, with an error in a change of 37% (45% among films), against a bar of 15% and 90% for predicting no change", "least_change_taken_as_resolved": "57%"}, "Tauc gap": {"bar": "missed, with an error in a change of 23%, against a bar of 9% and 39% for predicting no change", "least_change_taken_as_resolved": "26%"}, "mean bond length": {"bar": "missed, with an error in a change of 2.7% among films, against a bar of 2% and 22% for predicting no change", "least_change_taken_as_resolved": "4%"}, "mean coordination number": {"bar": "missed, with an error in a change of 13% (15% among films), against a bar of 10% and 69% for predicting no change", "least_change_taken_as_resolved": "17%"}}}, "density_g_per_cm3": {"mean": 2.333, "standard_error": 0.08, "cells": 6}, "youngs_modulus_gpa": {"mean": 55.334, "standard_error": 5.256, "cells": 6}, "refractive_index": {"mean": 1.477, "standard_error": 0.025, "cells": 4}, "static_dielectric_constant": {"mean": 4.362, "standard_error": 0.276, "cells": 4}, "tauc_gap_ev": {"mean": 7.585, "standard_error": 0.047, "cells": 4}, "mean_coordination": {"mean": 4.149, "standard_error": 0.031, "cells": 6}, "mean_bond_length_angstrom": {"mean": 1.7, "standard_error": 0.017, "cells": 6}, "formation_energy_ev_per_atom": {"mean": -2.732, "standard_error": 0.005, "cells": 6}, "reuss_lower_bound_on_youngs_modulus_gpa": 42.789, "neighbours": {"K": {"O": {"number": 6.556, "median_distance_angstrom": 2.93}}, "O": {"K": {"number": 0.146, "median_distance_angstrom": 2.93}, "P": {"number": 0.547, "median_distance_angstrom": 1.562}, "Si": {"number": 1.309, "median_distance_angstrom": 1.62}}, "P": {"O": {"number": 4.018, "median_distance_angstrom": 1.562}}, "Si": {"O": {"number": 4.038, "median_distance_angstrom": 1.62}}}, "spectrum": {"note": "Near and below the gap it includes the defect states that so fast a quench leaves.", "photon_energy_ev": [6.6, 7.1, 7.6, 8.1, 8.6, 9.1, 9.6, 10.1, 10.6], "epsilon_2": [0.005, 0.018, 0.052, 0.094, 0.164, 0.328, 0.604, 1.057, 1.407]}, "notes_on_the_results": {"remarks": ["HSE06's highest filled and lowest empty levels at Γ, which may be a defect's, lie 5.73, 5.27, 5.55, 5.58 eV apart in the cells. It puts the six levels on each side of the gap 1.11 eV further apart, on average, than r²SCAN does.", "Tauc's line is fitted to the cells' mean r²SCAN spectrum of independent electrons, raised by that much, where α is 30,000 to 200,000 cm⁻¹. α first reaches 10,000 cm⁻¹ at 7.55 eV and 100,000 cm⁻¹ at 9.30 eV.", "The cells' own indices are 1.410, 1.483, 1.481, 1.530, and those cells' mean density is 2.300 g/cm³."]}, "run_times": ["melt and quench on the learned potential PET-MAD-S 1.6 (with VASP's single points, to correct its pressure), 6 runs (96 to 104 atoms): 4,687 to 5,685 s each on 4 vCPUs (AMD EPYC).", "r²SCAN+rVV10 relaxation in VASP, 6 runs (96 to 104 atoms): 238 to 661 s each on 16 vCPUs (AMD EPYC, Intel Xeon).", "r²SCAN response to a field in VASP, 4 runs (96 to 104 atoms): 1,009 to 2,187 s each on 16 vCPUs (AMD EPYC, Intel Xeon).", "r²SCAN response to a field in VASP (again, by damped steps, as the Born charges had missed their sum rule), 2 runs (96 to 99 atoms): 2,075 to 3,168 s each on 16 vCPUs (AMD EPYC).", "r²SCAN+rVV10 force constants in VASP, 4 runs (96 to 104 atoms): 474 to 941 s each on 16 vCPUs (AMD EPYC, Intel Xeon).", "r²SCAN+rVV10 elastic constants in VASP, 6 runs (96 to 104 atoms): 637 to 1,464 s each on 16 vCPUs (AMD EPYC, Intel Xeon).", "HSE06 levels in VASP, 4 runs (96 to 104 atoms): 86 to 222 s each on 16 vCPUs (AMD EPYC).", "r²SCAN optical spectrum in VASP, 4 runs (96 to 104 atoms): 399 to 569 s each on 16 vCPUs (AMD EPYC, Intel Xeon)."]}